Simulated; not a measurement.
{"formula": "Sr6CaSn(BO3)6", "space_group": "R-3", "property": "Mössbauer parameters", "of": {"nucleus": "119Sn"}, "method": {"name": "r²SCAN", "program": "dft", "known_error": "In our tests its isomer shifts missed 27 measured ones by 0.12 mm/s on average, and its splittings were typically a quarter off, and too large for tin(II)."}, "notes": ["The parameters are for atoms at rest. The splitting has the sign of eQVzz, for the excited nucleus's tabulated quadrupole moment Q of −132 mb (Stone, IAEA, INDC(NDS)-0833, 2021).", "The isomer shift is against CaSnO₃ or SnO₂, from the density at the nucleus by a straight line that is fitted to measured shifts. How well it ranks similar crystals hasn't been tested.", "Spin–orbit coupling is left out, which can move the gradients at and beside Sn. In our tests it moved some heavy elements' by next to nothing, and Bi's in Bi₂Se₃ by over half.", "The remaining notes are on the crystal's structure and ground state.", "The gap in r²SCAN is typically 20 to 30% too narrow, by our tests."], "values": {"sites": {"Sn": {"isomer_shift_mm_per_s": 0.04, "quadrupole_splitting_mm_per_s": -0.22, "Vzz_1e21_V_per_m2": 2.62, "asymmetry": 0, "Vzz_axis": "along c"}}}, "structure": {"cell": {"a": 12.311, "c": 9.202}, "sites": [["Sr", "18f", 0.034, 0.4659, 0.3077], ["Ca", "3a", 0, 0, 0], ["Sn", "3b", 0, 0, 0.5], ["B", "18f", 0.0575, 0.193, 0.2402], ["O", "18f", 0.0092, 0.2637, 0.1881], ["O", "18f", 0.031, 0.8676, 0.1598], ["O", "18f", 0.0362, 0.1586, 0.388]], "relaxed_in": "r²SCAN", "starting_structure": "a calculated one from the Materials Cloud three-dimensional crystals database, as copied in the data set Massive Atomic Diversity"}, "ground_state": {"method": "r²SCAN", "program": "dft", "energy_above_hull_meV_per_atom": 0, "magnetic_order": "none"}, "notes_on_the_results": {"notes": ["By Löwdin's projections, Sn's valence shell holds 0.76 s and 1.44 p electrons, of which the p orbital along the axis of Vzz holds 0.46 electrons, and the two across it 0.49 each on average. These counts move charge from anions to cations, so they compare only between sites with like neighbours, and to about 0.03 electron. So small an imbalance says little about the gradient. In a few test crystals an s electron was worth about +3.6 mm/s of shift, and a p electron −0.4."]}, "run_times": {"this_property": ["r²SCAN single point with electric field gradients (32 atoms, 100 k-points): 6 s on 16 vCPUs (AMD EPYC).", "r²SCAN single point (32 atoms, 100 k-points): 16 s on 16 vCPUs (AMD EPYC).", "Together these used 5.9 vCPU-minutes."]}}